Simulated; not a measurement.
{"formula": "RbCO2N5", "space_group": "Cc", "property": "Seebeck coefficient against doping and temperature", "of": {"carriers": "electrons"}, "method": {"name": "Boltzmann equation at a constant relaxation time, on r²SCAN's bands with spin–orbit coupling", "program": "The DFT code and BoltzTraP2 26.3.1", "known_error": "In our only tests with gaps over 1 eV in r²SCAN, on three oxides and TiCoSb, whose gaps reach 2.2 eV, it fell short of all 14 measured coefficients, typically by a third. Our checks add no k-points between the lines that a note describes, so a value can occasionally be off by several times what they show, above all where many bands cross near an edge, as in a supercell."}, "notes": ["Each mass is that of one parabolic band with as many electrons and the same conductivity or Seebeck coefficient.", "The values without an axis are for grains of all orientations side by side. In so low a symmetry the axes are the conductivity's principal ones, which are found anew at each doping and temperature.", "While one sign of carrier conducts, the coefficient depends on how the relaxation time changes with energy, and not on its length. The second set of values has scattering in proportion to the density of states, which in doped crystals missed measurements by more, nearly always falling short, and sometimes had the wrong sign.", "Doping only moves the Fermi level in the static crystal's bands, which is crude at 10²¹ per cm³. Phonon drag and polarons are left out, and whether the crystal can be so doped or so heated isn't calculated.", "The remaining notes are on the crystal's structure and ground state.", "The gap in r²SCAN is typically 20 to 30% too narrow, by our tests."], "caution": "Some of these results are doubtful; see the notes after them.", "values": {"net_doping_per_cm3": [1e+18, 1e+19, 1e+20, 1e+21], "seebeck_coefficient_microvolt_per_K": {"300 K": [-795, -597, -398, -197], "600 K": [-819, -621, -422, -220], "900 K": [-826, -627, -428, -225]}, "seebeck_coefficient_with_scattering_by_density_of_states_microvolt_per_K": {"300 K": [-811, -613, -415, -218], "600 K": [-831, -633, -434, -231], "900 K": [-834, -635, -436, -233]}, "seebeck_coefficient_by_axis_microvolt_per_K": {"best conducting": {"300 K": [-791, -593, -394, -193], "600 K": [-814, -615, -416, -213], "900 K": [-820, -622, -423, null]}, "second": {"300 K": [-822, -624, -426, -233], "600 K": [-863, -664, -466, -265], "900 K": [-860, -662, -463, -260]}, "third": {"300 K": [null, null, null, null], "600 K": [null, null, null, null], "900 K": [null, null, null, null]}}, "conductivity_over_relaxation_time_1e18_per_ohm_m_s": {"300 K": [0.0017, 0.017, 0.17, 1.6], "600 K": [0.0011, 0.011, 0.11, 1.1], "900 K": [0.00086, 0.0086, 0.085, 0.81]}, "conductivity_over_relaxation_time_by_axis_1e18_per_ohm_m_s": {"best conducting": {"300 K": [0.0044, 0.044, 0.43, 4.0], "600 K": [0.0028, 0.028, 0.28, 2.6], "900 K": [0.0021, 0.021, 0.21, null]}, "second": {"300 K": [0.0004, 0.004, 0.04, 0.38], "600 K": [0.00037, 0.0037, 0.037, 0.37], "900 K": [0.00033, 0.0033, 0.033, 0.33]}, "third": {"300 K": [null, null, null, null], "600 K": [null, null, null, null], "900 K": [null, null, null, null]}}, "fermi_level_above_the_conduction_band_bottom_eV": {"300 K": [-0.2, -0.14, -0.08, -0.01], "600 K": [-0.43, -0.31, -0.19, -0.07], "900 K": [-0.67, -0.49, -0.31, -0.12]}, "conductivity_mass_in_electron_masses": {"300 K": [17, 17, 17, 18], "600 K": [25, 25, 25, 26], "900 K": [33, 33, 33, 35]}, "seebeck_mass_in_electron_masses": {"300 K": [10, 10, 10, 9.4], "600 K": [6.2, 6.2, 6.2, 5.7], "900 K": [4.4, 4.4, 4.3, 4.0]}, "highest_power_factor_over_relaxation_time_1e10_W_per_m_K2_s": {"300 K": 6.1, "600 K": 5.2, "900 K": 4.1}, "doping_at_that_power_factor_per_cm3": {"300 K": 1e+21, "600 K": 1e+21, "900 K": 1e+21}, "seebeck_coefficient_at_that_power_factor_microvolt_per_K": {"300 K": -197, "600 K": -220, "900 K": -225}, "gap_of_these_bands_eV": 3.25}, "structure": {"cell": {"a": 12.038, "b": 5.159, "c": 8.805, "beta": 93.95}, "sites": [["Rb", "4a", 0, 0.0562, 0], ["C", "4a", 0.2489, 0.263, 0.7807], ["O", "4a", 0.2253, 0.0967, 0.4252], ["O", "4a", 0.3926, 0.0491, 0.9061], ["N", "4a", 0.1396, 0.4981, 0.1514], ["N", "4a", 0.1413, 0.2935, 0.7396], ["N", "4a", 0.2429, 0.4096, 0.1416], ["N", "4a", 0.2911, 0.0585, 0.8769], ["N", "4a", 0.314, 0.4417, 0.7235]], "relaxed_in": "r²SCAN", "starting_structure": "a measured one from the Crystallography Open Database"}, "ground_state": {"method": "r²SCAN", "program": "dft", "energy_above_hull_meV_per_atom": 626, "magnetic_order": "none"}, "notes_on_the_results": {"notes": ["The electrons are so heavy that they may hop rather than move in bands, which the calculation assumes.", "The bands have a gap of 3.25 eV, against a gap of 3.25 eV without spin–orbit coupling.", "Within 0.3 eV of their bottom, the conduction bands have minima at the zone-boundary point k = (1, 0, 0) (one valley) and at a point near k = (0, 0.52, 0.5) (2 valleys, 0.07 eV higher). Here k is in the reciprocal axes of the conventional cell. Valleys with a barrier of under 15 meV between them count as one. Where two bands cross, the interpolation can make the crossing look like a valley.", "The sums count the calculated bands' states within 1.2 eV of the band edges, with BoltzTraP2's limit on the Fermi function's argument (fd._FD_XMAX) set to 60. For the second set, our script finds the mean squared velocity at each energy in bins of 0.005 meV, on up to eight randomly shifted k-meshes.", "BoltzTraP2 interpolated the bands from 190 k-points that symmetry leaves distinct, and misses further points near the edges by about 1 meV. The crystal's lattice planes lie up to 8.8 Å apart, so each k-point near a band edge was put on a line of 12 across the zone, at right angles to those planes. As a check, the sums were repeated with lines of half as many, and with a Fourier series that is smoother from one line to the next, each time with other random shifts. That changes the given tables of Seebeck coefficients and conductivities by 5% or less, with a coefficient's size taken as at least 86 μV/K and at most 500. Any that it changes by over 5%, or doesn't give, is null, as is an axis's coefficient wherever its conductivity is. So is any mass or power factor that rests on one, or itself changes by over 10%, or whose best doping isn't settled.", "The highest power factor is sought among the dopings of 10¹⁷ to 10²¹ per cm³ that give the coefficient the carriers' own sign, and leave the Fermi level within 0.5 eV of the gap. At 300, 600 and 900 K it is still rising at one of those limits."]}, "run_times": {"this_property": ["r²SCAN+SOC single point with band energies, 2 runs (18 atoms, 30 k-points): 20 s (bands at 32 k-points) and 30 s (bands at 50 k-points) on 16 vCPUs (AMD EPYC).", "r²SCAN+SOC single point with band energies (18 atoms, 30 k-points, bands at 146 k-points): 90 s on 16 vCPUs (Intel Xeon).", "BoltzTraP2, band interpolation and Boltzmann transport, 3 runs (18 atoms, 28 bands): from 25 s (100 irreducible k-points) to 33 s (190 irreducible k-points) on 4 vCPUs (AMD EPYC), summing to 87 s.", "BoltzTraP2, band interpolation and search for valleys (18 atoms, 28 bands, 50 irreducible k-points): 3 s on 4 vCPUs (Intel Xeon).", "Together these used 43 vCPU-minutes."]}}